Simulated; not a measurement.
{"formula": "AgZrF5", "space_group": "Immm", "property": "spin–orbit splittings at the band edges", "method": {"name": "r²SCAN with spin–orbit coupling", "program": "dft", "known_error": "In our tests on 11 semiconductors with no atom heavier than tellurium, r²SCAN's split-off energies were typically 5% under the measured ones (in Carrier and Wei, arXiv:cond-mat/0403409), while its gaps are usually too narrow, and its spin splittings have had only one test against measurement (Sakano et al., arXiv:1205.3005)."}, "notes": ["The bands, and so the gap, were made self-consistent with spin–orbit coupling, with no atom moved.", "The crystal has an inversion, which with time reversal keeps every level twofold, so no band's spins are split.", "Coordinates of k are in the reciprocal axes of the conventional cell.", "The remaining notes are on the crystal's structure and ground state.", "r²SCAN puts Cu's and Ag's filled d levels too high, so such a compound's gap is typically 1 to 2 eV too narrow, and can close."], "structure": {"cell": {"a": 4.164, "b": 6.968, "c": 8.608}, "sites": [["Ag", "2a", 0, 0, 0], ["Zr", "2c", 0.5, 0.5, 0], ["F", "2d", 0.5, 0, 0.5], ["F", "4h", 0, 0.2859, 0.5], ["F", "4i", 0, 0, 0.2701]], "relaxed_in": "r²SCAN", "starting_structure": "a calculated one from the Alexandria database"}, "values": {"r²SCAN_gap_without_the_coupling_eV": 3.44, "r²SCAN_gap_with_the_coupling_eV": 3.38, "valence_top_at": "zone-boundary point k = (0.5, 0, 0.5)", "conduction_bottom_at": "Γ", "valence_spin_splitting_meV": 0, "valence_spin_splitting_coefficient_α_eV_Å": 0, "conduction_spin_splitting_meV": 0, "conduction_spin_splitting_coefficient_α_eV_Å": 0}, "ground_state": {"method": "r²SCAN", "program": "dft", "energy_above_hull_meV_per_atom": 90, "magnetic_order": "none"}, "notes_on_the_results": {"notes": ["Without the coupling, neither edge is a threefold level that lies clear of the other bands, so no split-off energy is given.", "The remaining notes are on the crystal's structure and ground state.", "The crystal's relaxation began in space group C2/c with 14 atoms in the primitive cell, and ended within 0.03 Å of the higher symmetry of space group Immm."]}, "run_times": {"this_property": ["r²SCAN+SOC single point with band energies (7 atoms, 80 k-points, with a search for the band edges over many further k-points): 7 s on 16 vCPUs (AMD EPYC)."]}}